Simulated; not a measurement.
{"formula": "Y2PdPt", "space_group": "Pmn2_1", "property": "Bader charges", "method": {"name": "r²SCAN, with Bader's analysis of the density", "program": "our DFT code", "known_error": "In our tests on over 100 crystals, our DFT code's and VASP's mean charges of an element differed by 0.01 e in the median, and by about 0.3 e at most, in perchlorates, where our DFT code's match a calculation with all the electrons."}, "notes": ["A Bader charge is not an oxidation state: in a salt it's usually smaller, and in an alloy it also counts how the atoms share the space.", "Our own script averages the atoms' charges, and gives any maximum of the density on a bond between two like atoms of a non-metal or metalloid to those atoms.", "Electrons between the atoms, as in an electride, count as an atom's unless the density has a maximum there.", "The values leave out spin–orbit coupling."], "structure": {"cell": {"a": 4.538, "b": 7.035, "c": 5.544}, "sites": [["Y", "2a", 0, 0.0631, 0], ["Y", "2a", 0, 0.5694, 0.2161], ["Pd", "2a", 0, 0.7067, 0.7046], ["Pt", "2a", 0, 0.2102, 0.5101]], "relaxed_in": "r²SCAN", "starting_structure": "a calculated one from the Open Quantum Materials Database"}, "values": {"mean_charges_e": {"Y": 1.69, "Pd": -1.46, "Pt": -1.93}, "mean_basin_volumes_Å3": {"Y": 15.7, "Pd": 26.8, "Pt": 30.3}}, "ground_state": {"method": "r²SCAN", "program": "our DFT code", "energy_above_hull_meV_per_atom": 0, "magnetic_order": "none"}, "run_times": {"this_property": ["Our DFT code, r²SCAN single point with Bader charges (8 atoms, 480 k-points): 42 s on 4 vCPUs (AMD EPYC)."]}}